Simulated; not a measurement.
{"formula": "C5H11NO2", "space_group": "P2_1/c", "property": "Bader charges", "method": {"name": "r²SCAN+rVV10, with Bader's analysis of the density", "program": "our DFT code", "known_error": "In our tests on over 100 crystals, our DFT code's and VASP's mean charges of an element differed by 0.01 e in the median, and by about 0.3 e at most, in perchlorates, where our DFT code's match a calculation with all the electrons."}, "notes": ["Sites are numbered by element in the order of the structure's list, and are given only where an element's atoms differ by 0.05 e or more.", "A Bader charge is not an oxidation state: in a salt it's usually smaller, and in an alloy it also counts how the atoms share the space.", "Our own script averages the atoms' charges, and gives any maximum of the density on a bond between two like atoms of a non-metal or metalloid to those atoms.", "The remaining notes are on the crystal's structure and ground state.", "In a crystal of molecules, the gap in r²SCAN+rVV10 was typically 35 to 45% narrower than by G₀W₀ in our tests."], "caution": "The crystal's structure or ground state is in some doubt; see the notes after the results.", "structure": {"cell": {"a": 5.168, "b": 9.238, "c": 13.07, "beta": 99.34}, "sites": [["C", "4e", 0.0138, 0.0791, 0.3544], ["C", "4e", 0.03, 0.6738, 0.4173], ["C", "4e", 0.166, 0.6262, 0.3283], ["C", "4e", 0.2964, 0.4796, 0.3499], ["C", "4e", 0.354, 0.757, 0.8044], ["H", "4e", 0.064, 0.2213, 0.5995], ["H", "4e", 0.1187, 0.0952, 0.0695], ["H", "4e", 0.1738, 0.684, 0.488], ["H", "4e", 0.1555, 0.1009, 0.8677], ["H", "4e", 0.2441, 0.6624, 0.7714], ["H", "4e", 0.2329, 0.0342, 0.4931], ["H", "4e", 0.4125, 0.0815, 0.3947], ["H", "4e", 0.383, 0.0572, 0.7841], ["H", "4e", 0.4814, 0.7056, 0.2514], ["H", "4e", 0.452, 0.4885, 0.4169], ["H", "4e", 0.4767, 0.7233, 0.8764], ["O", "4e", 0.0547, 0.1121, 0.2585], ["O", "4e", 0.203, 0.5548, 0.121], ["N", "4e", 0.2397, 0.0765, 0.4216]], "relaxed_in": "r²SCAN+rVV10", "starting_structure": "a measured one from the Crystallography Open Database"}, "values": {"mean_charges_e": {"C": 0.51, "H": 0.11, "O": -1.22, "N": -1.31}, "charges_of_unlike_sites_e": {"C1": 2.16, "C2": -0.01, "C3": 0.45, "C4": -0.02, "C5": -0.02, "H1": 0.03, "H2": 0.01, "H3": 0.02, "H4": 0.02, "H5": 0.02, "H6": 0.5, "H7": 0.48, "H8": 0.05, "H9": 0.05, "H10": 0.0, "H11": 0.02, "O1": -1.15, "O2": -1.29}, "mean_basin_volumes_Å3": {"C": 7.6, "H": 6.0, "O": 15.0, "N": 17.2}}, "ground_state": {"method": "r²SCAN+rVV10", "program": "our DFT code", "energy_above_hull_meV_per_atom": 80, "magnetic_order": "none"}, "notes_on_the_results": {"notes": ["The remaining notes are on the crystal's structure and ground state.", "Its volume ends 8% smaller and its cell's b ends 7% shorter than in the measured structure from which it began. The calculation leaves out thermal and zero-point expansion.", "Another structure of this formula, a measured one (COD 2005161) in space group P-1, made of separate C₅H₁₁O₂N molecules whose atoms are bonded differently, lies 15 meV per atom below the crystal."]}, "run_times": {"this_property": ["Our DFT code, r²SCAN+rVV10 single point with Bader charges (76 atoms, 72 k-points): 36 s on 16 vCPUs (Intel Xeon)."]}}